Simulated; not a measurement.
{"formula": "BaPuN2", "space_group": "P6_3/mmc", "property": "magnetic ground state among collinear orders", "method": {"name": "r²SCAN", "program": "dft", "known_error": "On compounds of Ce, Yb and the actinides in our tests, it told rightly whether a magnet has a net moment or is an antiferromagnet in 29 of 41, and gave moments to 30 of 43 that have no magnetic order."}, "notes": ["The moments are spins alone, and a site's is that within a sphere whose radius is about 0.4 of its atom's shortest bond.", "The values with spin–orbit coupling rest on a further run, with no atom moved and the spins started along c. All the others leave it out. A small change in an actinide's spin doesn't show that the coupling matters little.", "The polarisation is averaged over about 0.1 eV.", "A partly filled 5f shell has several states in r²SCAN, and a calculation can end in one that is up to 0.1 eV per atom above the lowest, with another gap and another ranking of the magnetic orders. In our tests, r²SCAN's volumes for metals with moments on plutonium ran from 6% too small to 10% too large.", "The moments on plutonium are the spins alone, without the orbital moment, which opposes the spin and is usually as large or larger. The real moments on plutonium, and their order, may be quite different, and in many such metals they vanish.", "r²SCAN can give a metal moments that are too large, or that the real one lacks, and can choose the wrong order."], "caution": "Some of these results are doubtful; see the notes after them.", "values": {"magnetic_order": "ferromagnetic", "kind_of_order_is_decided_in_this_method": true, "net_moment_μB_per_formula_unit": 4.0, "magnetisation_T": 0.65, "site_moments_μB": {"Pu": 3.78, "N": -0.2}, "spin_polarisation_at_fermi_level_percent": 100, "whole_band_gap_of_the_insulating_spin_eV": 1.28, "with_spin_orbit": {"sizes_of_spin_moments_μB": {"Pu": 3.55, "N": 0.18}, "net_spin_moment_μB_per_formula_unit": 3.85}, "without_it_on_the_same_k_points": {"sizes_of_spin_moments_μB": {"Pu": 3.78, "N": 0.2}, "net_spin_moment_μB_per_formula_unit": 4.0}, "list_of_orders": [{"order": "parallel spins", "energy_meV_per_magnetic_atom": 0}, {"order": "spins opposed in none of the Pu–Pu pairs at 3.62 Å and 1/8 at 6.27 Å", "energy_meV_per_magnetic_atom": 5.5}, {"order": "spins opposed in none of the Pu–Pu pairs at 3.62 Å and 1/4 at 6.27 Å", "energy_meV_per_magnetic_atom": 10.2}, {"order": "spins opposed in 1/3 of the Pu–Pu pairs at 3.62 Å and half at 6.27 Å", "energy_meV_per_magnetic_atom": 86}]}, "structure": {"cell": {"a": 3.621, "c": 12.55}, "sites": [["Ba", "2c", "1/3", "2/3", 0.25], ["Pu", "2a", 0, 0, 0], ["N", "4f", "1/3", "2/3", 0.5932]], "relaxed_in": "r²SCAN", "starting_structure": "a calculated one, made by putting other elements into a structure from the Materials Project or the Crystallography Open Database and relaxing it with the learned potential PET-OMat"}, "ground_state": {"method": "r²SCAN", "program": "dft", "energy_above_hull_meV_per_atom": 0}, "notes_on_the_results": {"notes": ["By their coarse meshes of k-points, the list's energies can be several meV off.", "This is the lowest state found from nine collinear starts. The list's distances and energies, per Pu, are from rougher runs with fewer k-points, on the structure relaxed from parallel spins. With the full k-points, and relaxed only where that promised a gain, the best other state lies 5.5 meV per Pu higher. The best other state turns over less often than the simplest orders do, as with two layers up and two down, or unevenly, as with one spin in four. Against parallel spins, the lowest of the simplest lies at +115 meV per Pu in the rougher runs. The list leaves out further states, from +115 up.", "It is a half-metal, with its gap in the minority spin. DFT can miss strong correlation in the 5f bands of plutonium, so the real states at the Fermi level may be quite different.", "The ground state's bands, in r²SCAN, touch or overlap only slightly, and that functional can close a real gap."]}}